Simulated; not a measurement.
{"formula": "Li3NiIn2O6", "space_group": "C2/m", "property": "a calculation that gave no result", "of": {"calculation": "magnetocrystalline anisotropy", "settings": {"functional": "r2SCAN", "self-consistent": false}}, "method": {"name": "magnetocrystalline anisotropy, for the crystal as relaxed in r²SCAN+U (U = 2.4 eV on Ni)", "program": "dft"}, "notes": ["The remaining notes are on the crystal's structure and ground state.", "In our tests on oxides, the gap in r²SCAN with a U missed measured ones by 0.5 eV on average, and was about as often too wide as too narrow.", "r²SCAN+U can choose the wrong magnetic order, or give one to a crystal that really has none."], "caution": "The crystal's structure or ground state is in some doubt; see the notes after the results.", "structure": {"cell": {"a": 5.284, "b": 9.357, "c": 5.135, "beta": 108.2}, "sites": [["Li", "2a", 0, 0, 0], ["Li", "4g", 0, 0.3542, 0], ["Ni", "2d", 0, 0.5, 0.5], ["In", "4h", 0, 0.1703, 0.5], ["O", "4i", 0.272, 0, 0.7217], ["O", "8j", 0.234, 0.3441, 0.7407]], "relaxed_in": "r²SCAN+U (U = 2.4 eV on Ni)", "starting_structure": "a calculated one from the Alexandria database"}, "ground_state": {"method": "r²SCAN+U", "program": "dft", "energy_above_hull_meV_per_atom": 47, "magnetic_order": "antiferromagnetic"}, "notes_on_the_results": {"notes": ["The anisotropy is not settled, since second variation couldn't be solved, and self-consistent runs alone aren't made for an order of so low a symmetry. The finest k-mesh has 75 points, with a smearing of 0.05 eV.", "The remaining notes are on the crystal's structure and ground state.", "Started from a learned potential's guess instead, DFT relaxes the crystal into another form, with space group C2/m and 10.19 Å³ per atom, which is 9 meV per atom lower, and which the energy above the hull doesn't count."]}, "run_times": {"this_calculation": ["r²SCAN single point with force-theorem magnetic anisotropy, stopped by an error (24 atoms, 75 k-points, spin-polarised): 55 s on 16 vCPUs (Intel Xeon).", "r²SCAN single point (24 atoms, 75 k-points, spin-polarised): 18 s on 16 vCPUs (Intel Xeon).", "pymatgen, Ewald sums of magnetic dipoles: 1 s on 4 vCPUs (Intel Xeon).", "Together these used 20 vCPU-minutes."]}}